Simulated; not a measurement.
{"formula": "C7H9N2O4P", "space_group": "P-1", "property": "electric field gradients and quadrupole couplings", "method": {"name": "r²SCAN+rVV10", "program": "dft", "known_error": "In our tests on 74 crystals, 83 quadrupole couplings of various elements lay typically 10% from the measured ones, and within 25% four times in five, though small ones can be far off."}, "notes": ["The gradients are for atoms at rest. Vzz is the tensor's principal value of largest size. A coupling is the size of eQVzz/h, for the isotope's tabulated quadrupole moment Q (Stone, IAEA, INDC(NDS)-0833, 2021). A site's number counts its element's sites in the structure's order.", "Our tests had no ²H, and no ¹⁴N in a molecule. Where water or a CH₃, NH₃ or NH₄ group turns, a measured coupling is an average, and can be far smaller.", "The remaining notes are on the crystal's structure and ground state.", "In a crystal of molecules, the gap in r²SCAN+rVV10 was typically 35 to 45% narrower than by G₀W₀ in our tests."], "caution": "Some of these results are doubtful; see the notes after them.", "values": {"sites": {"C1": {"Vzz_1e21_V_per_m2": -1.82, "asymmetry": 0.2}, "C2": {"Vzz_1e21_V_per_m2": 3.46, "asymmetry": 0.41}, "C3": {"Vzz_1e21_V_per_m2": 3.37, "asymmetry": 0.12}, "C4": {"Vzz_1e21_V_per_m2": -2.82, "asymmetry": 0.24}, "C5": {"Vzz_1e21_V_per_m2": -3.74, "asymmetry": 0.11}, "C6": {"Vzz_1e21_V_per_m2": 3.4, "asymmetry": 0.13}, "C7": {"Vzz_1e21_V_per_m2": 2.78, "asymmetry": 0.23}, "H1": {"Vzz_1e21_V_per_m2": 2.07, "asymmetry": 0.07, "isotope": "2H", "quadrupole_coupling_size_MHz": 0.143, "highest_NQR_line_MHz": 0.11}, "H2": {"Vzz_1e21_V_per_m2": 2.73, "asymmetry": 0.06, "isotope": "2H", "quadrupole_coupling_size_MHz": 0.189, "highest_NQR_line_MHz": 0.144}, "H3": {"Vzz_1e21_V_per_m2": 2.85, "asymmetry": 0.05, "isotope": "2H", "quadrupole_coupling_size_MHz": 0.197, "highest_NQR_line_MHz": 0.15}, "H4": {"Vzz_1e21_V_per_m2": 2.0, "asymmetry": 0.08, "isotope": "2H", "quadrupole_coupling_size_MHz": 0.138, "highest_NQR_line_MHz": 0.106}, "H5": {"Vzz_1e21_V_per_m2": 2.31, "asymmetry": 0.06, "isotope": "2H", "quadrupole_coupling_size_MHz": 0.16, "highest_NQR_line_MHz": 0.122}, "H6": {"Vzz_1e21_V_per_m2": 2.06, "asymmetry": 0.14, "isotope": "2H", "quadrupole_coupling_size_MHz": 0.142, "highest_NQR_line_MHz": 0.112}, "H7": {"Vzz_1e21_V_per_m2": 2.88, "asymmetry": 0.05, "isotope": "2H", "quadrupole_coupling_size_MHz": 0.199, "highest_NQR_line_MHz": 0.152}, "H8": {"Vzz_1e21_V_per_m2": 2.84, "asymmetry": 0.09, "isotope": "2H", "quadrupole_coupling_size_MHz": 0.196, "highest_NQR_line_MHz": 0.152}, "H9": {"Vzz_1e21_V_per_m2": 3.2, "asymmetry": 0.11, "isotope": "2H", "quadrupole_coupling_size_MHz": 0.221, "highest_NQR_line_MHz": 0.172}, "P": {"Vzz_1e21_V_per_m2": -3.43, "asymmetry": 0.7}, "O1": {"Vzz_1e21_V_per_m2": 11.0, "asymmetry": 0.75, "isotope": "17O", "quadrupole_coupling_size_MHz": 6.83, "highest_NQR_line_MHz": 1.88}, "O2": {"Vzz_1e21_V_per_m2": 7.7, "asymmetry": 0.45, "isotope": "17O", "quadrupole_coupling_size_MHz": 4.77, "highest_NQR_line_MHz": 1.38}, "O3": {"Vzz_1e21_V_per_m2": 11.7, "asymmetry": 0.88, "isotope": "17O", "quadrupole_coupling_size_MHz": 7.26, "highest_NQR_line_MHz": 1.96}, "O4": {"Vzz_1e21_V_per_m2": 7.8, "asymmetry": 0.45, "isotope": "17O", "quadrupole_coupling_size_MHz": 4.83, "highest_NQR_line_MHz": 1.4}, "N1": {"Vzz_1e21_V_per_m2": 3.55, "asymmetry": 0.08, "Vzz_axis": "towards a neighbouring C", "isotope": "14N", "quadrupole_coupling_size_MHz": 1.75, "highest_NQR_line_MHz": 1.35}, "N2": {"Vzz_1e21_V_per_m2": -6.93, "asymmetry": 0.21, "Vzz_axis": "towards a neighbouring C", "isotope": "14N", "quadrupole_coupling_size_MHz": 3.42, "highest_NQR_line_MHz": 2.74}}}, "structure": {"cell": {"a": 5.999, "b": 9.352, "c": 9.189, "alpha": 118.51, "beta": 93.75, "gamma": 101.93}, "sites": [["C", "2i", 0.0098, 0.191, 0.4018], ["C", "2i", 0.0081, 0.2438, 0.5721], ["C", "2i", 0.1357, 0.6578, 0.3452], ["C", "2i", 0.1307, 0.7594, 0.6836], ["C", "2i", 0.148, 0.0807, 0.3204], ["C", "2i", 0.2771, 0.6114, 0.4316], ["C", "2i", 0.2739, 0.6612, 0.6002], ["H", "2i", -0.0347, 0.8076, 0.8898], ["H", "2i", 0.1188, 0.2055, 0.6367], ["H", "2i", 0.1374, 0.6182, 0.214], ["H", "2i", 0.2186, 0.9461, 0.935], ["H", "2i", 0.2133, 0.7454, 0.8968], ["H", "2i", 0.2738, 0.4742, 0.958], ["H", "2i", 0.3918, 0.5364, 0.3665], ["H", "2i", 0.3824, 0.6264, 0.6699], ["H", "2i", 0.514, 0.1076, 0.7553], ["P", "2i", 0.3826, 0.2683, 0.9709], ["O", "2i", 0.2108, 0.3752, 0.977], ["O", "2i", 0.2787, 0.1553, 0.0381], ["O", "2i", 0.3835, 0.1597, 0.7753], ["O", "2i", 0.373, 0.6234, 0.9358], ["N", "2i", 0.1329, 0.8153, 0.8603], ["N", "2i", 0.2601, 0.9885, 0.2612]], "relaxed_in": "r²SCAN+rVV10", "starting_structure": "a measured one from the Crystallography Open Database"}, "ground_state": {"method": "r²SCAN+rVV10", "program": "dft", "energy_above_hull_meV_per_atom": 194, "magnetic_order": "none"}, "notes_on_the_results": {"notes": ["By Löwdin's projections, N1's p orbital along the axis of Vzz holds 1.24 electrons, and the two across it 1.43 each on average; N2's p orbital along the axis of Vzz holds 1.47 electrons, and the two across it 1.14 each on average. These counts move charge from anions to cations, so they compare only between sites with like neighbours, and to about 0.03 electron. In our tests such counts followed large changes of a gradient, but not always those of about 10%.", "Where the asymmetry is near 1, Vzz's sign and axis say little.", "The remaining notes are on the crystal's structure and ground state.", "Its volume ends 6% smaller than in the measured structure from which it began. The calculation leaves out thermal and zero-point expansion."]}, "run_times": {"this_property": ["r²SCAN+rVV10 single point with electric field gradients (46 atoms, 96 k-points): 22 s on 16 vCPUs (AMD EPYC).", "r²SCAN+rVV10 single point (46 atoms, 96 k-points): 33 s on 16 vCPUs (AMD EPYC).", "Together these used 15 vCPU-minutes."]}}